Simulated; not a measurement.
{"fragment": "CHNC", "formula": "C2HN", "face": "δ-Ni₂Si(100)", "about": "Part of a network of reactions for the thermal atomic layer deposition of Ni2Si on itself. The slab was cut from the crystal at rev-vdW-DF2's lattice (a = 5.016, b = 3.715, c = 7.040 Å), and is 6.9 Å thick, with its lowest 44% of atoms held and Ni outermost. In rev-vdW-DF2 it had the lowest surface energy, by only 1 to 3%, of 57 endings of 9 low-index faces that aren't polar, each in its smallest cell, at chemical potentials midway between those of the film's equilibria with its two neighbouring solids. In rev-vdW-DF2's tests of this slab with Cl, CO and an adatom, a finer k-mesh than the energies' moved an energy of adsorption by up to 0.007 eV (0.5%), a wider cell (where the site was the same) by 0.009 eV (0.7%), and more held layers by 0.07 eV (5.0%), where the percentages are of those energies' mean size. The film is taken to be this form of the crystal, though it may grow in another, or be amorphous.", "method": "Plane-wave PAW DFT. rev-vdW-DF2 made the structures and vibrations, from starts that learned potentials proposed, and r²SCAN+rVV10, optB88-vdW and RPBE are single points on those structures. optB88-vdW is close kin to rev-vdW-DF2, so their agreement shows little, and RPBE has no dispersion, so it binds large fragments too weakly. A star marks what is adsorbed. Each fragment is alone in its cell on a clean face, where a film that grows is crowded and rough. Energies are electronic, with no zero-point energy unless they say so. The slab is Ni48Si24, with its lowest 32 atoms held, in a cell of 1.05 nm² by 22.5 Å, with a dipole correction. Its k-mesh is 2×2 shifted for structures and 3×3 for energies, which are extrapolated from a Gaussian smearing of 0.2 eV. Each energy had a search for lower electronic states. rev-vdW-DF2's also tested for a magnet, and the other methods have spin only where it found one. Free molecules and solids were relaxed in rev-vdW-DF2 too, in cells and meshes of their own, and each method has one cutoff for them and the slab. Atoms count as bonded within 1.22 times the sum of their covalent radii plus 0.1 Å, and hollows of different stacking aren't told apart. Wavenumbers are with the slab held still, so by the reduced mass the stretch of a bond to one of its atoms is too low, by up to about half where that atom is much the lighter.", "search": "The learned potential PET-MAD relaxed 112 starts, which were made by docking it at random sites. It then tried 64 changes to the lowest. Another learned potential relaxed 144 more starts. DFT relaxed 5 of the proposed structures.", "known_errors": ["Against 9 binding energies of H, O and small molecules on Ru, Rh and Ir, derived from measurements, the mean absolute error was 0.33 eV (29% of the mean size) in rev-vdW-DF2, 0.49 (43%) in r²SCAN+rVV10, 0.33 (29%) in optB88-vdW and 0.29 (25%) in RPBE. In rev-vdW-DF2, all of them were too strong. RPBE's error is mostly that of NH₃ and two alkanes, which it binds too weakly or not at all. In rev-vdW-DF2, 7 differences between them of over 0.2 eV (0.61 on average) were 25% off, and 100% had the right sign. So rev-vdW-DF2 missed our pass mark (0.2 eV and 25%, with differences under 50% off and 85% right in sign). Trends between faces are barely tested. No measured case had a halogen, a precursor or a large ligand, or was on Mo or a compound.", "A random 75 early fragments were searched again, about three times as hard and from another seed. In rev-vdW-DF2 that found a state over 0.1 eV lower (3% of a mean formation energy) in 6 of them, by at most 0.8 eV. The larger ones among them had had about 50 to 65 starts on PET-MAD, where later ones have 112."], "first_starts_that_became_something_else_on_PET-MAD": {"cyclo[CCHN]*": 1}, "formation_energy_eV": {"reaction": "2 CH4(g) + NH3(g) → CHNC* + 5 H2(g)", "rev-vdW-DF2": 4.0, "r²SCAN+rVV10": 4.49, "optB88-vdW": 4.01, "RPBE": 4.84, "range": "0.84 eV, 19% of their mean size (0.49 eV without RPBE)", "signs": "agree"}, "in_rev-vdW-DF2": {"bonded": "C to 2 Ni (×2)", "bonds_to_the_slab_Å": {"C1–Ni(s)": [1.89, 1.92], "C3–Ni(s)": [1.98, 2.02]}, "own_bonds_Å": {"C1–N2": 1.25, "N2–C3": 1.34, "C3–H4": 1.1}, "bader_charge_e": -0.66, "bader_charges_e": {"C1": 0.37, "N2": -1.31, "C3": 0.21, "H4": 0.07}, "work_function_eV": {"clean": 4.95, "with_it": 5.03}, "d_band_centre_of_the_bonded_atoms_when_clean_eV": -1.48, "largest_move_of_a_slab_atom_Å": 0.59, "wavenumbers_cm-1": "211 224 286 361 387 415 492 665 1111 1158 1569 2986", "poses_and_their_eV_above_it_on_the_structures_mesh": [["C to 2 Ni (×2)", 0.0], ["C to 1 Ni; N to 1 Ni; C to 1 Ni and 1 Si", 0.07], ["C to 3 Ni and 1 Si; N to 1 Ni; C to 1 Ni and 1 Si", 0.11], ["C to 1 Ni; C to 2 Ni", 0.17], ["C to 1 Ni (×2)", 0.3]], "structure_Å": "C1 0.00 0.00 1.07; N2 -0.73 0.83 1.64; C3 -1.63 1.78 1.32; H4 -2.03 2.35 2.16; Ni(s) 1.31 0.20 -0.33; Ni(s) -0.32 -1.58 0.08; Ni(s) -1.36 2.73 -0.39; Ni(s) -3.00 1.00 0.06"}, "run_times": ["a search for a fragment's poses with the learned potential PET-MAD (76 atoms): 424 s on 16 vCPUs (Intel Xeon).", "relaxations with a learned potential, and not DFT (76 atoms): 17 s on one shared H100.", "rev-vdW-DF2 relaxation of a slab, 6 runs (72 to 76 atoms): 23 to 556 s each on 16 vCPUs (AMD EPYC, Intel Xeon).", "rev-vdW-DF2 single point on a slab, with a search for lower electronic states, 4 runs (72 to 76 atoms): 21 to 915 s each on 16 vCPUs (AMD EPYC, Intel Xeon).", "r²SCAN+rVV10 single point on a slab, with a search for lower electronic states, 2 runs (72 to 76 atoms): 89 to 390 s each on 16 vCPUs (AMD EPYC, Intel Xeon).", "optB88-vdW single point on a slab, with a search for lower electronic states, 2 runs (72 to 76 atoms): 32 to 53 s each on 16 vCPUs (AMD EPYC).", "RPBE single point on a slab, with a search for lower electronic states, 2 runs (72 to 76 atoms): 26 s each on 16 vCPUs (AMD EPYC).", "rev-vdW-DF2 force constants of an adsorbate by finite differences in the DFT code (76 atoms): 481 s on 16 vCPUs (Intel Xeon)."]}